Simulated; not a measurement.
{"formula": "NdRu4Sb12", "space_group": "Im-3", "property": "relaxed structure and formation energy", "method": {"name": "r²SCAN", "program": "our DFT code", "known_error": "On compounds of trivalent lanthanides with 4f in the core in our tests, it missed measured volumes by 1.5% and five formation enthalpies by 0.1 eV per atom on average. Its competing phases and elements may have used any of our builds. Put on one zero, their energies agreed within 0.13 meV per atom in nine of ten, but about one magnetic run in fifty ended in another state."}, "notes": ["A learned potential took the relaxation's first steps, and DFT finished it. No distortion of lower symmetry was looked for, except any that an order of spins or orbitals brings, so the crystal may be unstable against one.", "The values with spin–orbit coupling rest on a further run, with no atom moved. All the others leave it out. The coupling's change in the states at the Fermi level is from a coarse mesh of k-points, which in our tests left it up to 0.06 per eV per atom off.", "The hull is built from a list of measured and predicted phases of these elements, in the same method. Most of those were relaxed by a learned potential and then loosely by DFT, which in a few left the potential's cell as it was.", "The states at the Fermi level are averaged over about 0.1 eV.", "The formation energy is relative to double hcp Nd, hcp Ru and rhombohedral Sb.", "Our list of phases has no other structure of this formula, so none was compared.", "Nd is calculated as trivalent, with its 4f electrons held in the core, so their moment and levels are left out. Its PAW file is pslibrary's, regenerated with an added f projector that was set by agreement with VASP.", "Holding 4f in the core leaves false steps in formation energy from one lanthanide to the next. The energy above the hull mostly cancels these steps. A frozen 4f shell overstates the lanthanides' contraction.", "Its values with spin–orbit coupling are our DFT code's without it, plus the changes that VASP finds in r²SCAN, since our DFT code can't add it with our PAW files that hold 4f electrons in the core."], "structure": {"cell": {"a": 9.33}, "sites": [["Nd", "2a", 0, 0, 0], ["Ru", "8c", 0.25, 0.25, 0.25], ["Sb", "24g", 0, 0.1577, 0.3407]], "relaxed_in": "r²SCAN", "before_relaxation": {"source": "a calculated one from the Materials Project", "space_group": "Im-3", "cell": {"a": 9.331}, "sites": [["Nd", "2a", 0, 0, 0], ["Ru", "8c", 0.25, 0.25, 0.25], ["Sb", "24g", 0, 0.1581, 0.3406]]}}, "values": {"formation_energy_eV_per_atom": -0.373, "energy_above_hull_meV_per_atom": 0, "band_gap_eV": 0.0, "states_at_fermi_level_per_eV_per_atom": 0.51, "unenhanced_sommerfeld_coefficient_mJ_per_K2_per_mol_of_atoms": 1.19, "density_g_per_cm3": 8.22, "volume_Å3_per_atom": 23.89, "magnetic_order_without_4f_moments": "none", "formation_energy_with_spin_orbit_eV_per_atom": -0.37, "band_gap_with_spin_orbit_eV": 0.0, "states_at_fermi_level_with_spin_orbit_per_eV_per_atom": 0.48, "dimensions_of_bonding": 3, "is_polar": false, "nearest_neighbours_Å": {"Ru–Sb": 2.63, "Nd–Sb": 3.5}, "neighbours": {"Nd": "12 Sb at 3.50 Å [distorted icosahedron]", "Ru": "6 Sb at 2.63 Å [octahedron, angles 84 to 96°]", "Sb": "2 Ru at 2.63 Å (125° apart), 2 Sb at 2.94 and 2.97 Å and 1 Nd at 3.50 Å"}, "lowest_mixture_of_other_formulas": [{"formula": "RuSb2", "space_group": "Pnnm", "share_of_atoms": 0.706, "formation_energy_eV_per_atom": -0.286, "structure_is_from": "the Materials Project"}, {"formula": "Nd2Sb5", "space_group": "P2_1/m", "share_of_atoms": 0.206, "formation_energy_eV_per_atom": -0.835, "structure_is_by_analogy": true}, {"formula": "Sb", "share_of_atoms": 0.088}], "energy_above_that_mixture_meV_per_atom": 0}, "measured": ["The measured magnetic order of its Nd atoms is ferromagnetic, at low temperature (quoted by Ho et al., arXiv:cond-mat/0412713, 2004). The calculation holds the 4f electrons of Nd in the core, and so leaves out their moments.", "The measured Curie temperature of its Nd atoms is 1.3 K (quoted by Ho et al., arXiv:cond-mat/0412713, 2004). The calculation holds the 4f electrons of Nd in the core, and so leaves out their moments.", "A real order can be non-collinear, or repeat over a longer distance than any of the few arrangements that are calculated."], "notes_on_the_results": {"notes": ["The relaxed crystal is itself among the listed phases, one from the Materials Project, and the Materials Project or the COD lists a sample in its space group.", "No moments survive from a start with parallel spins."]}, "run_times": {"relaxation_and_ground_state": ["The learned potential PET-OMat, first guess at the structure, which DFT may not use (17 atoms): 11 s on 4 vCPUs (AMD EPYC).", "Our DFT code, r²SCAN single point, 4 runs (17 atoms): from 11 s (5×5×5 k-mesh, light settings) to 25 s (6×6×6 k-mesh) on 4 vCPUs (AMD EPYC), summing to 70 s.", "Our DFT code, r²SCAN relaxation (17 atoms, 5×5×5 k-mesh, 4 steps): 9 s on 16 vCPUs (AMD EPYC).", "Our DFT code, r²SCAN single point with band energies (17 atoms, 5×5×5 k-mesh, bands at 35 k-points): 10 s on 16 vCPUs (AMD EPYC)."]}}